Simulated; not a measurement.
{"formula": "Rb3K2NpS6", "space_group": "C2/m", "property": "effective masses", "method": {"name": "r²SCAN+rVV10 without spin–orbit coupling or phonons, as the bare bands' conductivity masses, averaged over each edge's carriers at 300 K", "program": "The DFT code and BoltzTraP2 26.3.1"}, "notes": ["A carrier's mass is the harmonic mean over directions.", "The distance to the next band is the least at one k-point, among the states within 0.1 eV of the edge.", "A density-of-states mass gives the effective density of states at 300 K, and can lie under the conductivity mass where a band isn't parabolic.", "Values are capped at 50 mₑ. A heavier mass is only rough, and the interpolation's noise can make it far too light.", "In reality an actinide's 5f bands are much changed by spin–orbit coupling and by correlation, which are left out, so the figures for any edge that is made of them are only a rough guide.", "Coordinates of k are in the reciprocal axes of the conventional cell.", "The remaining notes are on the crystal's structure and ground state.", "With spin–orbit coupling a gap in r²SCAN+rVV10 is usually too narrow, so it needn't be nearer the real one than the gap without."], "caution": "Some of these results are doubtful; see the notes after them.", "structure": {"cell": {"a": 7.644, "b": 13.033, "c": 7.682, "beta": 109.12}, "sites": [["Rb", "2a", 0, 0, 0], ["Rb", "4g", 0, 0.3192, 0], ["K", "4h", 0, 0.164, 0.5], ["Np", "2d", 0, 0.5, 0.5], ["S", "4i", 0.3025, 0, 0.7039], ["S", "8j", 0.2022, 0.3632, 0.6982]], "relaxed_in": "r²SCAN+rVV10", "starting_structure": "a calculated one from the Alexandria database"}, "values": {"electron_mass_mₑ": "over 50", "electron_masses_by_direction_mₑ": {"at 11° from [10−1]": "over 50", "along b": "over 50", "at 11° from [101]": "over 50"}, "electron_density_of_states_mass_mₑ": 33, "effective_density_of_conduction_states_at_300_K_per_cm3": 4.8e+21, "conduction_bottom_at": "zone-boundary point k = (0, 1, 0.5)", "distance_to_the_next_conduction_band_eV": 0.39, "hole_mass_mₑ": 5.7, "hole_masses_by_direction_mₑ": {"along c": 3.5, "normal to the bc plane": 6.3, "along b": 12}, "hole_density_of_states_mass_mₑ": 8.7, "effective_density_of_valence_states_at_300_K_per_cm3": 6.4e+20, "valence_top_at": "zone-boundary point k = (0, 1, 0.5)", "distance_to_the_next_valence_band_eV": 0.0}, "ground_state": {"method": "r²SCAN+rVV10", "program": "dft", "energy_above_hull_meV_per_atom": 123, "magnetic_order": "none"}, "notes_on_the_results": {"notes": ["Electrons, whose edge lies at the zone-boundary point k = (0, 1, 0.5): 2400 mₑ at 11° from [10−1], 3300 along b and 3900 at 11° from [101], with a harmonic mean of 3000. Their density-of-states mass, with all bands and valleys, is 33.0 mₑ. At the edge's own wavevector, the next band lies 0.46 eV higher. Among the states within 0.1 eV of the edge, that vertical distance falls to about 0.39 eV.", "The gap of these bands, 0.59 eV, is well under HSE06's with spin–orbit coupling, 1.51, so their edges may be other states than the real ones, or have other shapes.", "The remaining notes are on the crystal's structure and ground state.", "At its size, the gap in r²SCAN+rVV10 is typically 20 to 40% too narrow, by our tests, and can be under half the real one."], "on_the_method": {"known_error": "We have no test on bands as narrow as its electrons' and holes', whose masses depend strongly on the functional, and whose real carriers often hop as small polarons."}}, "run_times": {"this_property": ["r²SCAN+rVV10 single point with band energies, 5 runs (12 atoms, 4×4×4 k-mesh): from 21 s (bands at 52 k-points) to 50 s (bands at 320 k-points) on 16 vCPUs (Intel Xeon), summing to 3.0 min.", "BoltzTraP2, band interpolation and Boltzmann transport (12 atoms, 7 bands, 356 irreducible k-points): 5 s on 4 vCPUs (Intel Xeon).", "Together these used 49 vCPU-minutes."]}}